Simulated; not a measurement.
{"formula": "Sr2Ag6Sn", "space_group": "P-3m1", "property": "electric field gradients and quadrupole couplings", "method": {"name": "r²SCAN", "program": "dft", "known_error": "In our tests on 74 crystals, 83 quadrupole couplings of various elements lay typically 10% from the measured ones, and within 25% four times in five, though small ones can be far off."}, "notes": ["The gradients are for atoms at rest. Vzz is the tensor's principal value of largest size. A coupling is the size of eQVzz/h, for the isotope's tabulated quadrupole moment Q (Stone, IAEA, INDC(NDS)-0833, 2021).", "Spin–orbit coupling is left out, which can move the gradients at and beside Sn. In our tests it moved some heavy elements' by next to nothing, and Bi's in Bi₂Se₃ by over half."], "caution": "Some of these results are doubtful; see the notes after them.", "structure": {"cell": {"a": 6.083, "c": 6.487}, "sites": [["Sr", "2d", "1/3", "2/3", 0.1504], ["Ag", "6i", 0.1784, 0.8216, 0.6602], ["Sn", "1a", 0, 0, 0]], "relaxed_in": "r²SCAN", "starting_structure": "a calculated one from the Alexandria database"}, "values": {"sites": {"Sr": {"Vzz_1e21_V_per_m2": -0.39, "asymmetry": 0.0, "Vzz_axis": "along c", "isotope": "87Sr", "quadrupole_coupling_size_MHz": 2.86, "highest_NQR_line_MHz": 0.476}, "Ag": {"Vzz_1e21_V_per_m2": 5.63, "asymmetry": 0.62}, "Sn": {"Vzz_1e21_V_per_m2": 9.5, "asymmetry": 0.0}}}, "ground_state": {"method": "r²SCAN", "program": "dft", "energy_above_hull_meV_per_atom": 66, "magnetic_order": "none"}, "notes_on_the_results": {"notes": ["At Sr, a coarser mesh of k-points changes the gradient by 7%.", "At Ag and Sn, a coarser mesh of k-points may change the gradient by up to a quarter, or by 0.04 × 10²¹ V/m² where it is small."]}, "run_times": {"this_property": ["r²SCAN single point with electric field gradients, 2 runs (9 atoms): 7 s (1,080 k-points) and 19 s (2,250 k-points) on 16 vCPUs (AMD EPYC)."]}}